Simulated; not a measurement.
{"step": "SiF4* → SiF3* + F*", "face": "C49-TiSi₂(021)", "about": "Part of a network of reactions for the thermal atomic layer deposition of TiSi2 on itself. The slab was cut from the crystal at rev-vdW-DF2's lattice (a = 3.537, b = 13.585, c = 3.572 Å), and is 8.6 Å thick, with its lowest 56% of atoms held and Si outermost. In rev-vdW-DF2 it had the lowest surface energy, by only 0.1%, of 34 endings of 9 low-index faces that aren't polar, each in its smallest cell, at chemical potentials midway between those of the film's equilibria with its two neighbouring solids. In rev-vdW-DF2's tests of this slab with Cl, CO and an adatom, a finer k-mesh than the energies' moved an energy of adsorption by up to 0.010 eV (0.7%), a wider cell (where the site was the same) by 0.01 eV (0.8%), and more held layers by 0.04 eV (3.3%), where the percentages are of those energies' mean size. By rev-vdW-DF2's static energies this ending would take up more Si even at the film's Si-poor limit, so a lone fragment here binds to a face that would probably be partly covered. The solid TiSi2 of a cycle's reactions is the usual form, against which this one's static energy is -0.015 eV an atom in rev-vdW-DF2. The film is taken to be this form of the crystal, though it may grow in another, or be amorphous.", "method": "Plane-wave PAW DFT in our DFT code. rev-vdW-DF2 made the structures and vibrations, from starts that learned potentials proposed, and r²SCAN+rVV10, optB88-vdW and RPBE are single points on those structures. optB88-vdW is close kin to rev-vdW-DF2, so their agreement shows little, and RPBE has no dispersion, so it binds large fragments too weakly. A star marks what is adsorbed. Each fragment is alone in its cell on a clean face, where a film that grows is crowded and rough. Energies are electronic, with no zero-point energy unless they say so. The slab is Ti30Si60, with its lowest 50 atoms held, in a cell of 1.36 nm² by 27.5 Å, with a dipole correction. Its k-mesh is 2×2 shifted for structures and 3×3 for energies, which are extrapolated from a Gaussian smearing of 0.2 eV. Each energy had a search for lower electronic states. rev-vdW-DF2's also tested for a magnet, and the other methods have spin only where it found one. Wavenumbers are with the slab held still, so by the reduced mass the stretch of a bond to one of its atoms is too low, by up to about half where that atom is much the lighter. Reactants and products are each at their lowest found, and apart, from runs that aren't among those timed here. For a metal complex that any cycle doses, a whole silane, H2, O2, O3 and N2O, that is only among the forms in which it lands from the gas. Free molecules and solids were relaxed in rev-vdW-DF2 too, in cells and meshes of their own, and each method has one cutoff for them and the slab. Atoms count as bonded within 1.22 times the sum of their covalent radii plus 0.1 Å, and hollows of different stacking aren't told apart.", "search": "The learned potential PET-MAD began 18 scans and 40 guesses with the bonds half made, and refined the lowest, which it also tried at 24 other places. Another learned potential climbed from 32 copies of the lowest tops. DFT tried 2 of the lowest paths, and a lower one may exist. Moves between sites and conformers are taken to be faster than the step. One calculator jumped between all these structures, which is the likely cause of any warning on its trajectory's energy.", "known_errors": ["Against 15 barriers of small molecules on Ru, Rh, Ir and NiAl, derived from measurements (three are those of functionals that match molecular beams, one of them RPBE), the mean absolute error was 0.41 eV (46% of the mean size) in rev-vdW-DF2, 0.50 (55%) in r²SCAN+rVV10, 0.35 (39%) in optB88-vdW and 0.16 (18%) in RPBE. On average rev-vdW-DF2 put the 7 from the gas 0.56 eV (77%) too low, the 5 splittings on the surface 0.29 eV (31%) too low and the 3 recombinations 0.28 eV (22%) too high. In rev-vdW-DF2, 29 differences between them of over 0.2 eV (0.87 on average) were 58% off, and 86% had the right sign. So rev-vdW-DF2 missed our pass mark (0.2 eV and 25%, with differences under 50% off and 85% right in sign). RPBE met it. Trends between faces are barely tested. No measured case had a halogen, a precursor or a large ligand, or was on Mo or a silicide.", "A random 162 steps were searched again on PET-MAD alone, about three times as hard and from another seed. In rev-vdW-DF2 its top was over 0.1 eV lower (about 14% of a typical barrier) in 24, and that much higher in 11. Only 10 of the lower ones were converged saddles that lead to the products, and those were at most 0.5 eV lower.", "As a test of the program alone, VASP made r²SCAN+rVV10 single points on the same structures for 1099 steps of smaller fragments without spin. Its barriers differed from our DFT code's by a mean 0.004 eV (0.6% of their mean size), and by at most 0.03."], "outcome": "The top is a saddle that was converged on DFT's forces, with a negative curvature along its mode. DFT relaxations from its two sides gave the structures before and after it. Those could stop at 0.05 eV/Å, so either may be a shelf and no true minimum. It's the highest point of a path of several stages, not all of which DFT followed. The reactants are still whole on both sides of this saddle, so it only changes how they're bound. ", "top_above_the_reactants_eV": {"rev-vdW-DF2": 0.44, "r²SCAN+rVV10": 0.47, "optB88-vdW": 0.44, "RPBE": 0.82, "range": "0.38 eV, 70% of their mean size (0.03 eV without RPBE)"}, "top_above_the_free_molecule_eV": {"rev-vdW-DF2": 0.25, "r²SCAN+rVV10": 0.25, "optB88-vdW": 0.17, "RPBE": 0.89, "range": "0.72 eV, 185% of their mean size (0.08 eV without RPBE)", "signs": "agree"}, "reaction_energy_eV": {"rev-vdW-DF2": -0.45, "r²SCAN+rVV10": -0.52, "optB88-vdW": -0.43, "RPBE": -0.07, "range": "0.45 eV, 122% of their mean size (0.09 eV without RPBE)", "signs": "agree"}, "rates": {"about": "By transition-state theory, at kT/h over the highest in free energy of the top and the two sides, with no tunnelling, diffusion or count of equivalent paths. Where two fragments meet, a constant is per site, and is to be multiplied by both coverages. The adsorbate's atoms vibrate harmonically on a rigid slab, with imaginary modes and those under 50 cm⁻¹ raised to that, which understates the entropy of what is loosely bound.", "°C": [200, 300, 400], "forward": {"rev-vdW-DF2_zero_point_change_to_the_top_eV": -0.03, "rev-vdW-DF2_prefactor_over_the_top_at_300_°C_per_s": "2.1e+11", "log10_rate_constant_per_s": {"rev-vdW-DF2": [7.0, 7.7, 8.3], "r²SCAN+rVV10": [6.6, 7.5, 8.1], "optB88-vdW": [7.0, 7.8, 8.3], "RPBE": [2.9, 4.4, 5.4], "range": [4.1, 3.4, 2.9], "range_without_RPBE": [0.4, 0.3, 0.2]}}, "backward": {"rev-vdW-DF2_zero_point_change_to_the_top_eV": 0.0, "rev-vdW-DF2_prefactor_over_the_top_at_300_°C_per_s": "1.2e+12", "log10_rate_constant_per_s": {"rev-vdW-DF2": [2.6, 4.3, 5.4], "r²SCAN+rVV10": [1.5, 3.3, 4.6], "optB88-vdW": [2.9, 4.5, 5.6], "RPBE": [2.6, 4.2, 5.4], "range": [1.4, 1.2, 1.0], "range_without_RPBE": [1.4, 1.2, 1.0]}}, "from_the_gas": {"about": "Of an ideal gas that is trapped at every collision, and then either leaves or takes this step, on 15 sites a nm².", "collisions_per_site_and_s_at_10_Pa": [7900.0, 7200.0, 6600.0], "log10_chance_per_collision": {"rev-vdW-DF2": [-6.3, -5.7, -5.2], "r²SCAN+rVV10": [-6.3, -5.7, -5.2], "optB88-vdW": [-5.5, -5.0, -4.7], "RPBE": [-13.1, -11.3, -10.0], "range": [7.6, 6.3, 5.3], "range_without_RPBE": [0.8, 0.7, 0.5]}}}, "in_rev-vdW-DF2": {"apart": {"SiF4*": "no bond to the slab", "F*": "F to 1 Si and 1 Ti", "SiF3*": "Si to 1 Si"}, "along_the_path": {"before": {"eV_against_the_top_on_the_structures_mesh": -0.44, "parting_F1–Si2_Å": 1.58, "bonded": "no bond to the slab"}, "top": {"eV_against_the_top_on_the_structures_mesh": 0.0, "parting_F1–Si2_Å": 1.73, "bonded": "F to 1 Ti; Si to 1 Si"}, "after": {"eV_against_the_top_on_the_structures_mesh": -0.33, "parting_F1–Si2_Å": 2.44, "bonded": "F to 1 Ti; Si to 1 Si"}}, "at_the_top": {"bonds_to_the_slab_Å": {"F1–Ti(s)": [2.2], "Si2–Si(s)": [2.54]}, "own_bonds_Å": {"F1–Si2": 1.73, "Si2–F3": 1.61, "Si2–F4": 1.63, "Si2–F5": 1.6}, "bader_charge_e": -0.42, "bader_charges_e": {"F1": -0.88, "Si2": 3.01, "F3": -0.84, "F4": -0.86, "F5": -0.86}, "work_function_eV": {"clean": 4.95, "with_it": 5.66}, "d_band_centre_of_the_bonded_atoms_when_clean_eV": 1.01, "largest_move_of_a_slab_atom_Å": 0.21, "wavenumbers_cm-1": "58i 31 68 74 112 138 202 250 339 360 429 527 762 821 879", "structure_Å": "F1 0.00 0.00 1.25; Si2 -1.05 -1.09 2.08; F3 -0.84 -0.22 3.42; F4 -2.66 -1.28 2.28; F5 -0.23 -2.42 2.41; Ti(s) 0.28 0.33 -0.91; Si(s) -1.54 -1.77 -0.32"}}, "notes": ["SiF4* is taken as it lands from the gas, with no full bond from its Si to the slab. A form with one may be much lower, and may be the one in which it lands on another face."], "run_times": ["a search for a fragment's poses with the learned potential PET-MAD (95 atoms): 527 s on 16 vCPUs (Intel Xeon).", "a search for a step's saddles with the learned potential PET-MAD (95 atoms): 1,834 s on 16 vCPUs (Intel Xeon).", "rev-vdW-DF2 search for a saddle and its ends in our DFT code, with the learned potential PET-MAD choosing the steps, 2 runs (95 atoms): 713 to 1,966 s each on 16 vCPUs (AMD EPYC, Intel Xeon).", "rev-vdW-DF2 relaxation of a slab in our DFT code (90 atoms): 52 s on 16 vCPUs (Intel Xeon).", "rev-vdW-DF2 single point on a slab in our DFT code, with a search for lower electronic states, 3 runs (90 to 95 atoms): 22 to 345 s each on 16 vCPUs (AMD EPYC).", "r²SCAN+rVV10 single point on a slab in our DFT code, with a search for lower electronic states, 2 runs (90 to 95 atoms): 124 to 224 s each on 16 vCPUs (AMD EPYC, Intel Xeon).", "optB88-vdW single point on a slab in our DFT code, with a search for lower electronic states, 2 runs (90 to 95 atoms): 66 to 68 s each on 16 vCPUs (AMD EPYC, Intel Xeon).", "RPBE single point on a slab in our DFT code, with a search for lower electronic states, 2 runs (90 to 95 atoms): 38 to 65 s each on 16 vCPUs (AMD EPYC, Intel Xeon).", "searches for saddles and their ends with a learned potential, and not DFT (95 atoms): 19 s on one shared H100.", "rev-vdW-DF2 force constants of an adsorbate by finite differences in our DFT code (95 atoms): 393 s on 16 vCPUs (AMD EPYC)."]}